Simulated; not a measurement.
{"formula": "Sr5LaIn6", "space_group": "Cmmm", "property": "Bader charges", "method": {"name": "r²SCAN, with Bader's analysis of the density", "program": "our DFT code", "known_error": "In our tests on over 100 crystals, our DFT code's and VASP's mean charges of an element differed by 0.01 e in the median, and by about 0.3 e at most, in perchlorates, where our DFT code's match a calculation with all the electrons."}, "notes": ["Sites are numbered by element in the order of the structure's list, and are given only where an element's atoms differ by 0.05 e or more.", "A Bader charge is not an oxidation state: in a salt it's usually smaller, and in an alloy it also counts how the atoms share the space.", "Our own script averages the atoms' charges, and gives any maximum of the density on a bond between two like atoms of a non-metal or metalloid to those atoms.", "Electrons between the atoms, as in an electride, count as an atom's unless the density has a maximum there."], "values": {"mean_charges_e": {"Sr": 1.28, "La": 1.24, "In": -1.27}, "charges_of_unlike_sites_e": {"In1": -1.2, "In2": -1.31}, "mean_basin_volumes_Å3": {"Sr": 21.7, "La": 27.5, "In": 43.2}}, "structure": {"cell": {"a": 5.734, "b": 17.199, "c": 8.021}, "sites": [["Sr", "2a", 0, 0, 0], ["Sr", "4i", 0, 0.3322, 0], ["Sr", "4j", 0, 0.3301, 0.5], ["La", "2d", 0, 0, 0.5], ["In", "4l", 0, 0.5, 0.2572], ["In", "8n", 0, 0.1627, 0.2543]], "relaxed_in": "r²SCAN", "starting_structure": "a calculated one from the Alexandria database"}, "ground_state": {"method": "r²SCAN", "program": "our DFT code", "energy_above_hull_meV_per_atom": 26, "magnetic_order": "none"}, "run_times": {"this_property": ["Our DFT code, r²SCAN single point with Bader charges (12 atoms, 216 k-points): 15 s on 16 vCPUs (AMD EPYC)."]}}